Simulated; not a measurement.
{"film": "amorphous Ga–Zn oxide (Ga:Zn = 1:2)", "defect": "none", "method": "Plane-wave PAW DFT in VASP 6.6.1, with the potentials In_d, Ga_d_GW, Zn, O and H, at 450 eV, in a periodic amorphous cell of about 72 metal atoms, made self-consistent at the one k-point (¼, ¼, ¼). Each run begins with a rough one in PBEsol, which in a charged cell gives a BRMIX warning, as it starts from neutral atoms. Every run is a single point at a structure that r²SCAN relaxed in our DFT code, in a cell that a learned potential had quenched. r²SCAN and LAK are meta-GGAs, and HSE06 is a screened hybrid. A shift is a core electron's binding energy, as XPS sees it, less its element's mean in the perfect cell. An initial-state shift has no hole, and is that of the depth of r²SCAN's 1s level, for the metals too. A shift with the hole comes from the cost in total energy of taking an electron from one atom's O 1s, In 3d, Ga 2p or Zn 2p shell and out of the cell, while the valence electrons relax, without spin, and the atoms and the other core electrons are held. That cost less the 1s level's depth is set against its mean over eight O, or two atoms of that metal, drawn at random from the perfect cell, and the difference is added to the initial-state shift. So a cell's drawn atoms of one element have the same mean shift in every method, and the methods' agreement on the metals is partly by construction. The crystals were relaxed in r²SCAN in VASP, and then run likewise. In, Ga and Zn count as bonded to O within 2.65, 2.35 and 2.5 Å, and to H within 2.45, 2.2 and 2.25, and H to O within 1.3.", "film's_making": "The film is modelled by 7 cubic, periodic and stoichiometric cells of 156 atoms, with no surface and no hydrogen of their own. A learned potential cooled each from a melt, at 30 K/ps from 1,900 to 700 K, at no pressure. Most compositions were cooled more slowly, but those like this one then tend to crystallise. 1 more of this film's cells was dropped for beginning to crystallise. r²SCAN relaxed the cells to zero pressure, though a cube keeps a shear stress of about 1 GPa, and aged them: it put a vacancy (neutral, and +2) or a proton at each O, or a hydride beside each metal atom, relaxed, undid that and relaxed again, and kept any form that was over 0.04 eV lower with no O–O or metal–metal bond. A wider search can still find lower ones. A sputtered or ALD film isn't made so, and its structure may differ.", "known_errors": "An initial-state shift can have the wrong sign beside a defect: in our first 450 or so defects, r²SCAN's hole added 0.4 to 1.0 eV at a hydroxyl, and took 0.3 to 1.0 eV from a metal with trapped electrons, 0.2 ± 0.1 from a hydride's metal and 0.1 ± 0.2 from an O beside a vacancy. Beside a charged defect that was alone, with no free carriers, the shifts would be roughly 0.2 eV higher for each positive charge and lower for each negative one, which can be 100% of them, and that isn't added. The few drawn atoms leave the zero of the shifts with a hole unsure by about 0.04 eV, or 8% of a shift of 0.5 eV. In five defects' cells, a cutoff of 600 eV or four k-points moved r²SCAN's shifts by at most 0.01 eV, or 2% of their mean size. Between gases, such shifts were within about 5% of those of PySCF with all electrons, though each metal had only two or three gases. No larger cell was tried, and no second code has repeated a film.", "lab_check": "Against hydroxyls' measured O 1s shifts in eight crystalline hydroxides and oxyhydroxides, r²SCAN's were 14% (0.16 eV) off on average, mostly too small, which passes our bar of 25%. LAK's and HSE06's were 12% off. In amorphous InGaZnO₄, ZnGa₂O₄ and ZnAl₂O₄, seven separations of O 1s from a metal's line, less the same in that metal's own oxide, were 92% (0.23 eV) off in r²SCAN, which misses that bar, though the sources themselves scatter by 0.1 to 0.3 eV. The shifts of metal–metal bonds in GaSe and InSe had the right sign and were 33% too small, but are too few for a test. No shift at a vacancy or a hydride was checked.", "summary_of": "XPS shifts", "density_g/cm³": 5.14, "cells": 7, "the Ga 2p shift of an atom drawn at random, with the hole, in eV": {"values": 14, "mean": {"r²SCAN": -0.06, "LAK": -0.06, "HSE06": -0.06}, "standard_deviation": {"r²SCAN": 0.31, "LAK": 0.32, "HSE06": 0.32}, "least": {"r²SCAN": -0.61, "LAK": -0.62, "HSE06": -0.61}, "most": {"r²SCAN": 0.47, "LAK": 0.48, "HSE06": 0.48}}, "the O 1s shift of an atom drawn at random, with the hole, in eV": {"values": 56, "mean": {"r²SCAN": 0.01, "LAK": 0.01, "HSE06": 0.01}, "standard_deviation": {"r²SCAN": 0.42, "LAK": 0.42, "HSE06": 0.44}, "least": {"r²SCAN": -0.82, "LAK": -0.83, "HSE06": -0.86}, "most": {"r²SCAN": 1.04, "LAK": 1.08, "HSE06": 1.09}, "mean_by_the_atom's_neighbours,_or_for_a_hydroxyl's_H_by_its_O's": {"Ga2Zn (12 values)": {"r²SCAN": 0.09, "LAK": 0.1, "HSE06": 0.1}, "Ga2Zn2 (5 values)": {"r²SCAN": 0.27, "LAK": 0.29, "HSE06": 0.29}, "GaZn2 (11 values)": {"r²SCAN": -0.33, "LAK": -0.33, "HSE06": -0.35}, "GaZn3 (18 values)": {"r²SCAN": 0.15, "LAK": 0.14, "HSE06": 0.15}, "Zn4 (6 values)": {"r²SCAN": -0.1, "LAK": -0.12, "HSE06": -0.12}}}, "the Zn 2p shift of an atom drawn at random, with the hole, in eV": {"values": 14, "mean": {"r²SCAN": 0.11, "LAK": 0.11, "HSE06": 0.11}, "standard_deviation": {"r²SCAN": 0.28, "LAK": 0.28, "HSE06": 0.29}, "least": {"r²SCAN": -0.57, "LAK": -0.58, "HSE06": -0.6}, "most": {"r²SCAN": 0.56, "LAK": 0.58, "HSE06": 0.58}, "mean_by_the_atom's_neighbours,_or_for_a_hydroxyl's_H_by_its_O's": {"4 O (9 values)": {"r²SCAN": 0.09, "LAK": 0.08, "HSE06": 0.09}, "5 O (3 values)": {"r²SCAN": 0.05, "LAK": 0.08, "HSE06": 0.05}}}, "the binding energy of O 1s less Ga 2p's, less the same in crystalline β-Ga₂O₃, in eV": {"values": 7, "mean": {"r²SCAN": -0.12, "LAK": -0.1, "HSE06": -0.13}, "standard_deviation": {"r²SCAN": 0.07, "LAK": 0.07, "HSE06": 0.07}, "least": {"r²SCAN": -0.21, "LAK": -0.21, "HSE06": -0.23}, "most": {"r²SCAN": -0.02, "LAK": -0.01, "HSE06": -0.04}}, "the binding energy of O 1s less Zn 2p's, less the same in crystalline ZnO, in eV": {"values": 7, "mean": {"r²SCAN": -0.23, "LAK": -0.22, "HSE06": -0.22}, "standard_deviation": {"r²SCAN": 0.08, "LAK": 0.1, "HSE06": 0.09}, "least": {"r²SCAN": -0.35, "LAK": -0.36, "HSE06": -0.34}, "most": {"r²SCAN": -0.1, "LAK": -0.06, "HSE06": -0.07}}}